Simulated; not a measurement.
{"formula": "Na2BaSnTe4", "space_group": "I-42m", "property": "band gap under pressure", "method": {"name": "r²SCAN+rVV10, from cells of slightly less and more volume with the shape and atoms relaxed, at 0 K", "program": "dft", "known_error": "In our tests of r²SCAN on nine mostly stiff crystals without moments, the gap's dE/d ln V was on average 1.0 eV from the measured one and its dE/dP 7 meV per GPa, though a soft crystal's error per GPa can be many times that."}, "notes": ["The slopes leave out spin–orbit coupling, which can change them.", "The remaining notes are on the crystal's structure and ground state.", "Without spin–orbit coupling, a narrow gap in r²SCAN+rVV10 of a compound of Sb, Te, Hg or Tl can be too wide as well as too narrow."], "structure": {"cell": {"a": 7.946, "c": 8.451}, "sites": [["Na", "4c", 0, 0.5, 0], ["Ba", "2a", 0, 0, 0], ["Sn", "2b", 0, 0, 0.5], ["Te", "8i", 0.205, 0.205, 0.3189]], "relaxed_in": "r²SCAN+rVV10", "starting_structure": "a calculated one, made by putting other elements into a structure from the Materials Project or the Crystallography Open Database and relaxing it with the learned potential PET-OMat"}, "values": {"gap_slope_with_pressure_meV_per_GPa": -57.5, "gap_slope_with_log_volume_eV": 1.48, "least_direct_gap_slope_with_log_volume_eV": 1.48, "hydrostatic_bulk_modulus_GPa": 25.8}, "ground_state": {"method": "r²SCAN+rVV10", "program": "dft", "energy_above_hull_meV_per_atom": 0, "band_gap_eV": 0.74, "band_gap_with_spin_orbit_eV": 0.75, "magnetic_order": "none"}, "notes_on_the_results": {"notes": ["With 2% less and more volume (steps of 0.02 in ln V), and the shape and atoms relaxed, the pressure changes by +0.54 and −0.49 GPa, which is a bulk modulus of 25.8 GPa. Each 1% of volume changes a by 0.32% and c by 0.35%.", "The r²SCAN+rVV10 gap changes by −30 meV when squeezed and by +30 meV when stretched, so dE/d ln V is 1.48 eV and dE/dP is −57.5 meV per GPa.", "The gap stays direct, so the least direct gap has nearly the same slope."]}, "run_times": {"this_property": ["r²SCAN+rVV10 relaxation in a fixed cell, 5 runs (8 atoms, 192 k-points): from 5 s (1 step) to 8 s (3 steps) on 16 vCPUs (AMD EPYC), summing to 34 s.", "r²SCAN+rVV10 single point with band energies, 3 runs (8 atoms, 5×5×5 k-mesh): from 11 s (bands at 13 k-points) to 13 s (bands at 25 k-points) on 4 vCPUs (AMD EPYC), summing to 35 s.", "Together these used 11 vCPU-minutes."]}}